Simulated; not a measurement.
{"formula": "KNaPuCl6", "space_group": "P-31c", "property": "orbital make-up of the electronic states", "method": {"name": "r²SCAN+U (U = 1 eV on Pu), with Löwdin's projections of the states", "program": "dft", "known_error": "We haven't tested it with a U on an f shell, and without a U another choice of orbitals often changes a share by 10 to 60% of itself, and typically moves a centre by 0.1 eV, or by 0.3 for an early metal's d and 0.7 for a metal's p."}, "notes": ["The DFT code projects the states on free atoms' orbitals, made orthogonal by Löwdin's method, and our own script averages over energy, so counts and shares are approximate.", "A shell's centre is the mean energy of the middle 80% of its filled states, over all its element's atoms, and its marks are the means around their 10% and 90% points. Its count includes its share of the bonds, so a formally empty shell has one too.", "Energies are from the valence-band top, and states are counted down to −12 eV, or −17 for K 3p, Pu 6d and Cl 3p. A shell may have gaps between its marks, so its centre is a mean and needn't be a level. Weight in a distant band can pull a mark far out, and the centre too.", "The U lowers the filled states of the shell that it acts on and raises the empty ones, so these figures depend on its size.", "In reality the 5f states of Pu are much changed by spin–orbit coupling and by correlation, which are left out, so their figures are only a rough guide.", "The shares of the highest filled and the lowest empty state are means over any states that are degenerate with them. Those within 0.3 eV can differ, since a flatter band nearby can outweigh that state.", "The rest of the states lies in shells that aren't named, such as most elements' outer s, or in no orbital, as between the atoms. Most metals' empty p shells aren't projected on, so their neighbours' counts and shares take in part of that weight.", "The d shell of Pu is wide enough to take in part of the neighbours' states, so its weight in the filled states can be too high.", "The remaining notes are on the crystal's structure and ground state.", "r²SCAN+U can choose the wrong magnetic order, or give one to a crystal that really has none."], "caution": "The crystal's structure or ground state is in some doubt; see the notes after the results.", "structure": {"cell": {"a": 7.086, "c": 13.162}, "sites": [["K", "2b", 0, 0, 0], ["Na", "2c", "1/3", "2/3", 0.25], ["Pu", "2d", "2/3", "1/3", 0.25], ["Cl", "12i", 0.02, 0.3729, 0.6378]], "relaxed_in": "r²SCAN+U (U = 1 eV on Pu)", "starting_structure": "a calculated one from the Alexandria database"}, "values": {"filled_shells": {"K 3p": {"electrons_per_atom": 6.0, "centre_eV": -11.27, "lower_mark_eV": -11.3, "upper_mark_eV": -11.2}, "Pu 6d": {"electrons_per_atom": 2.2, "centre_eV": null, "lower_mark_eV": null, "upper_mark_eV": -1.5}, "Pu 5f": {"electrons_per_atom": 4.8, "centre_eV": -1.46, "lower_mark_eV": -2.1, "upper_mark_eV": -0.2}, "Cl 3p": {"electrons_per_atom": 5.4, "centre_eV": -1.26, "lower_mark_eV": -2.3, "upper_mark_eV": -0.4}}, "shares_within_0.3_eV_of_the_valence_band_top_percent": {"Cl 3p": 67, "Pu 5f": 31, "the rest": 2}, "shares_within_0.3_eV_of_the_conduction_band_bottom_percent": {"Pu 5f": 85, "Cl 3p": 14, "the rest": 2}, "shares_of_the_highest_filled_state_percent": {"Cl 3p": 61, "Pu 5f": 38, "the rest": 1}, "shares_of_the_lowest_empty_state_percent": {"Pu 5f": 92, "Cl 3p": 7, "the rest": 1}, "other_spins_edge_below_the_valence_band_top_eV": 0.41, "other_spins_edge_above_the_conduction_band_bottom_eV": 1.06, "top_and_bottom_have_opposite_spins": false}, "ground_state": {"method": "r²SCAN+U", "program": "dft", "energy_above_hull_meV_per_atom": 1, "magnetic_order": "ferromagnetic", "kind_of_order_is_decided_in_this_method": false}, "notes_on_the_results": {"notes": ["Part of Pu 6d lies far down, among the s bands, which pull its lower mark down to −13.6 eV, and can pull its centre too, which comes out at −4.54 eV, so neither is given as a value.", "The highest energy at which K 3p holds most of the states is −11.23 eV, and the next band begins 8.60 eV above that.", "The remaining notes are on the crystal's structure and ground state.", "The ground state's moments on plutonium are the spins alone, without the orbital moments that spin–orbit coupling brings. The real moments on plutonium, and their order, may be quite different, or they may vanish.", "The magnetic order is undecided, since the lowest states are too close to rank with confidence. The spins lie 7.0 Å or more apart and hardly couple, so they would be paramagnetic at all but the lowest temperatures.", "An order of the f orbitals strains the crystal by up to 0.7% and shifts atoms by up to 0.07 Å, which is averaged out in the structure that is given.", "The electrons with a U may settle in several states, and this is the lowest that a search found in this cell."]}, "run_times": {"this_property": ["r²SCAN+U single point with density of states (18 atoms, 48 k-points, 405-point k-mesh for the density of states, spin-polarised): 6.8 min on 16 vCPUs (Intel Xeon)."]}}